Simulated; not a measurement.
{"formula": "Ca2BN", "space_group": "C2/m", "property": "Bader charges", "method": {"name": "r²SCAN+rVV10, with Bader's analysis of the density", "program": "our DFT code", "known_error": "In our tests on over 100 crystals, our DFT code's and VASP's mean charges of an element differed by 0.01 e in the median, and by about 0.3 e at most, in perchlorates, where our DFT code's match a calculation with all the electrons."}, "notes": ["Sites are numbered by element in the order of the structure's list, and are given only where an element's atoms differ by 0.05 e or more.", "A Bader charge is not an oxidation state: in a salt it's usually smaller, and in an alloy it also counts how the atoms share the space.", "Our own script averages the atoms' charges, and gives any maximum of the density on a bond between two like atoms of a non-metal or metalloid to those atoms.", "Electrons between the atoms, as in an electride, count as an atom's unless the density has a maximum there."], "values": {"mean_charges_e": {"Ca": 1.26, "B": 0.04, "N": -2.23}, "charges_of_unlike_sites_e": {"Ca1": 1.21, "Ca2": 1.3}, "mean_basin_volumes_Å3": {"Ca": 17.7, "B": 17.9, "N": 18.4}, "electrons_outside_the_atoms_per_formula_unit": 0.33}, "structure": {"cell": {"a": 12.799, "b": 3.542, "c": 9.267, "beta": 131.76}, "sites": [["Ca", "4i", 0.061, 0, 0.3482], ["Ca", "4i", 0.2911, 0, 0.8847], ["B", "4i", 0.426, 0, 0.3877], ["N", "4i", 0.3749, 0, 0.1999]], "relaxed_in": "r²SCAN+rVV10", "starting_structure": "a calculated one, made by putting other elements into a structure from the Materials Project or the Crystallography Open Database and relaxing it with the learned potential PET-OMat"}, "ground_state": {"method": "r²SCAN+rVV10", "program": "our DFT code", "energy_above_hull_meV_per_atom": 18, "magnetic_order": "none"}, "notes_on_the_results": {"notes": ["The density has maxima away from the nuclei, whose 0.33 electrons per formula unit belong to no atom.", "The basins leave out 9% of the cell, where the density is under 0.001 electrons per bohr³ or belongs to no atom."]}, "run_times": {"this_property": ["Our DFT code, r²SCAN+rVV10 single point with Bader charges (8 atoms, 648 k-points): 10 s on 16 vCPUs (AMD EPYC)."]}}